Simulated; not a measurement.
{"formula": "C18H20N4O6", "space_group": "P-1", "property": "orbital make-up of the electronic states", "method": {"name": "r²SCAN+rVV10, with Löwdin's projections of the states", "program": "our DFT code", "known_error": "In our tests on 61 crystals, our DFT code and VASP agreed within 0.05 eV on a centre and 1 point on a share nine times in ten, but another choice of orbitals often changes a share by 10 to 60% of itself, and typically moves a centre by 0.1 eV, or by 0.3 for an early metal's d and 0.7 for a metal's p."}, "notes": ["Our DFT code projects the states on free atoms' orbitals, made orthogonal by Löwdin's method, and our own script averages over energy, so counts and shares are approximate.", "A shell's centre is the mean energy of the middle 80% of its filled states, over all its element's atoms, and its marks are the means around their 10% and 90% points. Its count includes its share of the bonds, so a formally empty shell has one too.", "Energies are from the valence-band top, and states are counted down to −12 eV. A shell may have gaps between its marks, so its centre is a mean and needn't be a level. Weight in a distant band can pull a mark far out, and the centre too.", "The shares of the highest filled and the lowest empty state are means over any states that are degenerate with them. Those within 0.3 eV can differ, since a flatter band nearby can outweigh that state.", "The rest of the states lies in shells that aren't named, such as most elements' outer s, or in no orbital, as between the atoms.", "The remaining notes are on the crystal's structure and ground state.", "In a crystal of molecules, the gap in r²SCAN+rVV10 was typically 35 to 45% narrower than by G₀W₀ in our tests."], "caution": "Some of these results are doubtful; see the notes after them.", "values": {"filled_shells": {"C 2p": {"electrons_per_atom": 2.6, "centre_eV": -4.88, "lower_mark_eV": -9.1, "upper_mark_eV": -1.3}, "H 1s": {"electrons_per_atom": 0.6, "centre_eV": -5.63, "lower_mark_eV": -9.6, "upper_mark_eV": -3.2}, "O 2p": {"electrons_per_atom": 4.6, "centre_eV": -3.5, "lower_mark_eV": -7.4, "upper_mark_eV": -0.6}, "N 2p": {"electrons_per_atom": 3.7, "centre_eV": -4.81, "lower_mark_eV": -10.1, "upper_mark_eV": -0.7}}, "shares_within_0.3_eV_of_the_valence_band_top_percent": {"C 2p": 52, "N 2p": 28, "O 2p": 18, "the rest": 1}, "shares_within_0.3_eV_of_the_conduction_band_bottom_percent": {"C 2p": 70, "O 2p": 26, "the rest": 3}, "shares_of_the_highest_filled_state_percent": {"C 2p": 55, "N 2p": 29, "O 2p": 14, "the rest": 1}, "shares_of_the_lowest_empty_state_percent": {"C 2p": 71, "O 2p": 25, "the rest": 3}}, "structure": {"cell": {"a": 4.897, "b": 8.314, "c": 11.234, "alpha": 112.18, "beta": 90.05, "gamma": 96.09}, "sites": [["C", "2i", 0.0101, 0.4232, 0.2867], ["C", "2i", 0.0166, 0.4098, 0.8366], ["C", "2i", 0.032, 0.7937, 0.6095], ["C", "2i", 0.0793, 0.0638, 0.9903], ["C", "2i", 0.2305, 0.9465, 0.6128], ["C", "2i", 0.2225, 0.696, 0.2209], ["C", "2i", 0.2542, 0.5225, 0.349], ["C", "2i", 0.328, 0.1528, 0.073], ["C", "2i", 0.359, 0.6594, 0.315], ["H", "2i", 0.0274, 0.1053, 0.9134], ["H", "2i", 0.1349, 0.3895, 0.9106], ["H", "2i", 0.1995, 0.0598, 0.6995], ["H", "2i", 0.1915, 0.9788, 0.5296], ["H", "2i", 0.3019, 0.7718, 0.7396], ["H", "2i", 0.3005, 0.8027, 0.1925], ["H", "2i", 0.3546, 0.4917, 0.4219], ["H", "2i", 0.3806, 0.6519, 0.8879], ["H", "2i", 0.4431, 0.9197, 0.6161], ["H", "2i", 0.4526, 0.2634, 0.6362], ["O", "2i", 0.1857, 0.2523, 0.454], ["O", "2i", 0.4092, 0.1047, 0.1565], ["O", "2i", 0.4476, 0.2849, 0.0486], ["N", "2i", 0.121, 0.7145, 0.6872], ["N", "2i", 0.1199, 0.5438, 0.8056]], "relaxed_in": "r²SCAN+rVV10", "starting_structure": "a measured one from the Crystallography Open Database"}, "ground_state": {"method": "r²SCAN+rVV10", "program": "our DFT code", "energy_above_hull_meV_per_atom": 176, "magnetic_order": "none"}, "notes_on_the_results": {"notes": ["What a shell has below the lowest energy that is counted, as in the 2s bands of N, O and F, is left out, so its count can be short. That limit may run through a band here, so the marks and centres of N 2p may depend on it."]}, "run_times": {"this_property": ["Our DFT code, r²SCAN+rVV10 single point with density of states (48 atoms, 60 k-points, 504-point k-mesh for the density of states): 1.8 min on 16 vCPUs (Intel Xeon)."]}}